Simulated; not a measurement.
{"film": "amorphous In–Ga–Zn oxide (In:Ga:Zn = 1:3:6)", "defect": "one H in an oxygen vacancy", "method": "Plane-wave PAW DFT in VASP 6.6.1, with the potentials In_d, Ga_d_GW, Zn, O and H, at 450 eV, in a periodic amorphous cell of about 72 metal atoms, made self-consistent at the one k-point (¼, ¼, ¼). Each run begins with a rough one in PBEsol, which in a charged cell gives a BRMIX warning, as it starts from neutral atoms. Every run is a single point at a structure that r²SCAN relaxed in our DFT code, in a cell that a learned potential had quenched. A defect's structure is a minimum from a search about one site. It needn't be the lowest there, nor its charge the stable one. The cell has one defect for about 100 O, and a uniform background cancels any charge. Its O are matched to the perfect film's by the least movement, which also names any vacant site, and a distance from the defect is from the nearest of that site and its H. r²SCAN and LAK are meta-GGAs, and HSE06 is a screened hybrid. A shift is a core electron's binding energy, as XPS sees it, less its element's mean in the perfect cell. An initial-state shift has no hole, and is that of the depth of r²SCAN's 1s level, for the metals too. A shift with the hole comes from the cost in total energy of taking an electron from one atom's O 1s, In 3d, Ga 2p or Zn 2p shell and out of the cell, while the valence electrons relax, without spin, and the atoms and the other core electrons are held. That cost less the 1s level's depth is set against its mean over eight O, or two atoms of that metal, drawn at random from the perfect cell, and the difference is added to the initial-state shift. A defect's cell is aligned with the perfect one on the levels of the half of the atoms that lie furthest from the defect. The atoms described are any hydroxyl's O, the nearest metal to any H on metal and, where electrons are trapped, the nearby metal or pair of metals whose spheres gain most s electrons in r²SCAN. Beside an H, those must also match the metals that hold the electrons in our DFT code. If that leaves no O or no metal, the most changed one is added, which is that within 4 Å whose 1s level the defect moves most, up or down. In, Ga and Zn count as bonded to O within 2.65, 2.35 and 2.5 Å, and to H within 2.45, 2.2 and 2.25, and H to O within 1.3.", "film's_making": "The film is modelled by 8 cubic, periodic and stoichiometric cells of 154 atoms, with no surface and no hydrogen of their own. A learned potential cooled each from a melt, at 10 K/ps from 1,900 to 700 K, at no pressure. r²SCAN relaxed the cells to zero pressure, though a cube keeps a shear stress of about 1 GPa, and aged them: it put a vacancy (neutral, and +2) or a proton at each O, or a hydride beside each metal atom, relaxed, undid that and relaxed again, and kept any form that was over 0.04 eV lower with no O–O or metal–metal bond. A wider search can still find lower ones. A sputtered or ALD film isn't made so, and its structure may differ.", "known_errors": "An initial-state shift can have the wrong sign beside a defect: in our first 450 or so defects, r²SCAN's hole added 0.4 to 1.0 eV at a hydroxyl, and took 0.3 to 1.0 eV from a metal with trapped electrons, 0.2 ± 0.1 from a hydride's metal and 0.1 ± 0.2 from an O beside a vacancy. Beside a charged defect that was alone, with no free carriers, the shifts would be roughly 0.2 eV higher for each positive charge and lower for each negative one, which can be 100% of them, and that isn't added. The few drawn atoms leave the zero of the shifts with a hole unsure by about 0.04 eV, or 8% of a shift of 0.5 eV. In five defects' cells, a cutoff of 600 eV or four k-points moved r²SCAN's shifts by at most 0.01 eV, or 2% of their mean size. Between gases, such shifts were within about 5% of those of PySCF with all electrons, though each metal had only two or three gases. No larger cell was tried, and no second code has repeated a film.", "lab_check": "Against hydroxyls' measured O 1s shifts in eight crystalline hydroxides and oxyhydroxides, r²SCAN's were 14% (0.16 eV) off on average, mostly too small, which passes our bar of 25%. LAK's and HSE06's were 12% off. In amorphous InGaZnO₄, ZnGa₂O₄ and ZnAl₂O₄, seven separations of O 1s from a metal's line, less the same in that metal's own oxide, were 92% (0.23 eV) off in r²SCAN, which misses that bar, though the sources themselves scatter by 0.1 to 0.3 eV. The shifts of metal–metal bonds in GaSe and InSe had the right sign and were 33% too small, but are too few for a test. No shift at a vacancy or a hydride was checked.", "series": "XPS shifts: single H atoms in oxygen vacancies in amorphous In–Ga–Zn oxide (In:Ga:Zn = 1:3:6)", "cell": {"name": "cell 3, site 112", "atoms_with_no_defect": "In7 Ga21 Zn42 O84", "side_Å": 12.53, "film's_density_g/cm³": 5.44}, "charge": "−1", "hydrogen_is": "H on metal", "metals_about_the_vacant_site_in_the_perfect_film": "GaZn3", "atoms_within_4_Å_of_the_defect_or_described_below,_by_their_numbers_in_this_cell,_xyz_in_Å": "the vacant site: 1.08 2.99 2.67; H 153: 0.00 0.00 0.00; Zn 68: -0.17 2.93 2.15; Zn 66: 1.85 1.87 3.13; Ga 17: -1.11 -0.04 -1.11; Zn 31: 1.63 4.31 3.45; Zn 42: 0.38 -0.23 1.70; O 120: 1.03 1.59 1.32; Zn 54: 1.19 1.87 -0.58; O 83: -0.63 -1.81 -1.56; O 104: -0.62 1.73 -1.73; O 118: 1.55 -1.69 1.26; O 149: -1.52 -0.66 2.17; Zn 34: 0.86 -2.76 -0.11; O 95: -2.86 0.08 -0.61; O 141: -1.68 2.03 3.03; O 87: 0.88 0.19 3.68; O 109: 2.69 0.73 -1.21; O 86: -1.15 3.85 0.75; O 77: 3.61 1.59 3.84; O 102: 3.32 5.16 2.88; O 140: 0.92 5.61 4.68; O 79: 3.47 3.11 0.26; Zn 29: -2.83 0.81 1.92; Zn 33: 4.36 4.21 1.52; Zn 55: -2.16 -2.44 1.71; Zn 62: -1.80 3.14 -0.98; In 1: -1.14 0.27 4.16; Zn 30: 0.04 5.08 -0.36; O 100: -0.75 -3.68 0.80; O 122: 0.83 -6.16 0.83; Zn 50: 0.60 -2.43 -2.97; Zn 64: -1.66 -3.43 -0.89; Ga 11: 3.29 -1.45 1.66", "about_this_form": ["Its H is bonded as at charge +1, and metals nearby trap the two further electrons. Except in Ga-rich films with no In, such forms nearly always lie over their site's form at +1 in HSE06, even with the Fermi level at the conduction edge."], "atoms": [{"line": "O 1s of atom 120", "is": "the most changed O within 4 Å", "neighbours_(and_how_many_O_each_metal_has)": "Zn at 1.93 Å (4 O), Zn at 1.97 Å (4 O), Zn at 1.98 Å (3 O), Zn at 2.01 Å (3 O)", "from_the_defect_Å": 1.94, "in_the_perfect_film": "Ga at 1.93 Å (4 O), Zn at 1.96 Å (4 O), Zn at 1.99 Å (4 O), Zn at 2.05 Å (4 O)", "moved_from_there_Å": 1.48, "initial-state_shift_in_r²SCAN_eV": -0.8, "of_which_the_change_from_the_perfect_film_eV": -0.9, "shift_with_the_hole_eV": {"r²SCAN": -1.07, "LAK": -1.14, "HSE06": -1.17}}, {"line": "Ga 2p of atom 17", "is": "the nearest metal to an H on metal", "neighbours": "O at 1.83, 1.88 and 1.94 Å; H at 1.57 Å; nearest metal Zn at 3.04 Å", "from_the_defect_Å": 1.57, "in_the_perfect_film": "O at 1.84, 1.87, 1.90 and 1.93 Å; nearest metal Zn at 2.81 Å", "moved_from_there_Å": 0.28, "initial-state_shift_in_r²SCAN_eV": 0.03, "of_which_the_change_from_the_perfect_film_eV": -0.09, "shift_with_the_hole_eV": {"r²SCAN": -0.26, "LAK": -0.27, "HSE06": -0.25}}, {"line": "Zn 2p of atom 31", "is": "a metal with a share of the trapped electrons", "neighbours": "O at 1.93 and 1.98 Å; nearest metal Zn at 2.47 Å", "from_the_defect_Å": 1.63, "in_the_perfect_film": "O at 1.83, 1.89 and 1.90 Å; nearest metal Zn at 2.96 Å", "moved_from_there_Å": 0.33, "s_electrons_gained_in_r²SCAN": 0.1, "initial-state_shift_in_r²SCAN_eV": 0.88, "of_which_the_change_from_the_perfect_film_eV": 0.62, "shift_with_the_hole_eV": {"r²SCAN": 0.14, "LAK": 0.09, "HSE06": 0.1}}], "other_atoms_within_4_Å": {"columns": "the atom (and its neighbours), its distance from the defect in Å, its initial-state shift in r²SCAN, and the change in that from the perfect film, in eV", "rows": ["Zn 68 (3 O, was 4 O) 1.36 0.23 0.89", "Zn 66 (3 O) 1.44 0.42 0.14", "Zn 42 (4 O and 1 H, was 4 O) 1.75 -0.41 -0.19", "Zn 54 (4 O) 2.29 -0.32 -0.46", "O 83 (GaZn3) 2.47 -0.21 -0.35", "O 104 (GaZn3) 2.52 0.13 0.10", "O 118 (GaZn2) 2.62 -0.25 -0.17", "O 149 (InZn3) 2.73 -0.16 0.10", "Zn 34 (4 O) 2.89 0.09 -0.07", "O 95 (InGa2, was InGa2Zn) 2.93 -0.29 -0.22", "O 141 (InZn3) 2.94 -0.63 0.04", "O 87 (InZn3) 2.99 -0.26 -0.46", "O 109 (GaZn2) 3.03 -0.49 -0.17", "O 86 (Zn4) 3.07 -0.17 0.09", "O 77 (GaZn2) 3.12 -0.14 -0.05", "O 102 (InZn3) 3.12 -0.03 -0.07", "O 140 (GaZn2) 3.31 -0.09 -0.14", "O 79 (Ga2Zn) 3.40 -0.44 -0.09", "Zn 29 (4 O, was 5 O) 3.51 0.15 0.13", "Zn 33 (4 O) 3.68 0.20 0.02", "Zn 55 (4 O) 3.68 0.01 0.08", "Zn 62 (4 O) 3.75 0.26 0.13", "In 1 (5 O) 3.81 -0.25 0.05", "Zn 30 (4 O) 3.82 -0.08 -0.01", "O 100 (GaZn3) 3.84 0.17 0.04", "O 122 (GaZn2) 3.85 0.10 -0.10", "Zn 50 (4 O) 3.88 -0.25 -0.13", "Zn 64 (4 O) 3.92 -0.02 -0.13", "Ga 11 (4 O) 3.96 -0.04 -0.03"]}, "initial-state_shifts_in_r²SCAN_of_the_cell's_83_O": {"mean_change_from_the_perfect_film_of_the_16_within_4_Å_eV": -0.15, "greatest_eV": {"here": 1.14, "at_the_same_sites_in_the_perfect_film": 1.12}, "number_over_+0.8_eV": {"here": 1, "at_the_same_sites_in_the_perfect_film": 1}}, "rough_addition_to_the_shifts_beside_the_defect_if_it_were_alone,_with_no_background_or_free_carriers,_as_a_point_charge_in_the_film's_calculated_static_permittivity_eV": -0.23, "mean_seconds_for_one_hole_on_16_vCPUs,_with_the_last_two_starting_from_r²SCAN's_orbitals": {"the start in PBEsol": 184, "r²SCAN": 220, "LAK": 282, "HSE06": 2145}, "run_times": ["r²SCAN ground state, with core levels and field gradients, in VASP, 2 runs (154 atoms): 355 to 483 s each on 16 vCPUs (AMD EPYC).", "single points with a core hole in r²SCAN, then LAK, then HSE06, in VASP, 3 runs (154 atoms): 2,151 to 3,195 s each on 16 vCPUs (AMD EPYC, Intel Xeon).", "LAK ground state, with core levels and field gradients, in VASP (154 atoms): 650 s on 16 vCPUs (AMD EPYC).", "HSE06 ground state, with core levels and field gradients, in VASP (154 atoms): 2,955 s on 16 vCPUs (AMD EPYC)."]}